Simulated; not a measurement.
{"formula": "LaSc3Au2", "space_group": "Pmc2_1", "property": "optical response and colour of a metal", "method": {"name": "r²SCAN", "program": "dft", "known_error": "In our tests on 21 metals, its reflectance near 633 nm missed the measured one by 4 percentage points in the median, but by 19 to 28 in copper, TiN and AuAl₂, and in an earlier test by 38 in VN."}, "notes": ["The spectrum is that of independent particles, without local fields or spin–orbit coupling. The free electrons' damping isn't calculated, but taken as 0.1 eV. The transitions between bands are smeared by 0.1 eV, and their lifetimes, which would smooth peaks and dips, are left out.", "A reflectance is a flat surface's at normal incidence, and the colour is that of its mirror reflection in daylight. They and ε are means over polarisations. The film is free-standing and has that mean ε, and the sunlight is AM1.5G. The sphere is far smaller than the wavelength, and a value for a range is a mean over photon energy.", "r²SCAN puts the filled d bands of Au too high, so any transitions from them begin too low, in a true metal by some tenths of an eV. r²SCAN misplaces the f levels of La, so the transitions from or to them are unreliable.", "The lowest plasmon is taken as the first energy at which ε₁ rises through zero with an ε₂ under 2, or under 5 if that zero is sharp. The strongest peak of energy loss can lie far higher. Over 8 eV ε₁ often grazes zero, so the plasmon can be many eV wide, and another zero could have counted. Its energy hasn't been tested against measurement."], "values": {"unscreened_plasma_energy_of_free_electrons_eV": 2.11, "least_unscreened_plasma_energy_over_polarisations_eV": 1.5, "polarisation_of_plasmon_and_onset": "along c", "lowest_plasmon_eV": 11.88, "interband_onset_eV": null, "reflectance_percent": {"450 nm": 47, "550 nm": 51, "633 nm": 54, "650 nm": 56}, "permittivity_at_633_nm": {"ε1": -3.1, "ε2": 15}, "interband_ε2": {"0.5 eV": 55, "0.75 eV": 37, "1 eV": 35, "1.25 eV": 30, "1.5 eV": 26, "2 eV": 15, "3 eV": 10, "5 eV": 4.9}, "plasmonic_quality_−ε1/ε2_at_633_nm": 0.2, "colour_CIELAB": {"L*": 77, "a*": 0, "b*": 4, "C*": 4}, "sunlight_absorbed_by_an_opaque_piece_percent": 44, "daylight_through_a_10_nm_film_percent": 30, "width_of_hyperbolic_range_eV": 0.0, "absorption_of_a_small_sphere_in_water_um2_per_um3": {"400 to 700 nm": 20, "700 to 1350 nm": 5.4}, "mean_interband_ε2_from_800_to_2500_nm": 35}, "structure": {"cell": {"a": 4.742, "b": 8.655, "c": 6.901}, "sites": [["La", "2a", 0, 0.0696, 0], ["Sc", "2a", 0, 0.3413, 0.36], ["Sc", "2b", 0.5, 0.1909, 0.6624], ["Sc", "2b", 0.5, 0.4369, 0.0277], ["Au", "2a", 0, 0.3584, 0.7525], ["Au", "2b", 0.5, 0.1683, 0.2669]], "relaxed_in": "r²SCAN", "starting_structure": "a calculated one from the Alexandria database"}, "ground_state": {"method": "r²SCAN", "program": "dft", "energy_above_hull_meV_per_atom": 62, "magnetic_order": "none"}, "notes_on_the_results": {"notes": ["The free electrons' plasma energy is 2.11 eV (2.2 along a, 1.5 along b and 2.5 along c). The plasmon is given for light polarised along c, where the crystal conducts best. That polarisation's ε₁ first rises through zero at 0.58 eV, but with an ε₂ of 43 that is too damped to count as a plasmon. The lowest zero that is sharp, or has little loss, is the plasmon at 11.88 eV.", "Up to 8 eV, the mean ε₂ of the transitions between bands has a local peak of 7.4 at 6.0 eV. For light polarised along c, the ε₂ of the transitions between bands is already over 1 at 0.3 eV, the lowest energy that is looked at, so no onset is given. A clear window, in which it stays under 1 just above the plasmon, is looked for only where the plasmon lies under 5 eV.", "At 633 nm, by axis, ε is 0.84 + 15i along a, −5.4 + 15i along b and −4.6 + 17i along c. Depending on the polarisation, it reflects 47% along a, 57% along b and 57% along c, a contrast of 10 points.", "Between 0.5 and 5 eV, a small sphere of it in water absorbs with its most prominent peak at 4.92 eV, where its cross-section for each volume is 67 μm² per μm³ and ε is −0.61 + 4.4i for the polarisation that absorbs most. The sphere's plasmon needs ε₁ near −3.5 and a small ε₂.", "From 3.79 eV to 5.04 eV, ε₁ is negative for one polarisation and positive for another, and that is the widest of several such stretches. But to count as hyperbolic it has to be larger in size than ε₂ in both, and no such range is 0.05 eV wide. Within that stretch it comes nearest at 4.72 eV, where ε is 1.5 + 5.0i along a, −1.2 + 5.5i along b and 0.20 + 5.8i along c."]}, "run_times": {"this_property": ["r²SCAN single point with independent-particle optics (12 atoms, 210 k-points, 105-point k-mesh for the optics, 218 bands, k·p interpolation between the k-points): 6.0 min on 4 vCPUs (Intel Xeon)."]}}